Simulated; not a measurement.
{"formula": "Y14Ge4O29F5", "space_group": "P1", "property": "Bader charges", "method": {"name": "r²SCAN, with Bader's analysis of the density", "program": "our DFT code", "known_error": "In our tests on over 100 crystals, our DFT code's and VASP's mean charges of an element differed by 0.01 e in the median, and by about 0.3 e at most, in perchlorates, where our DFT code's match a calculation with all the electrons."}, "notes": ["Sites are numbered by element in the order of the structure's list, and are given only where an element's atoms differ by 0.05 e or more.", "A Bader charge is not an oxidation state: in a salt it's usually smaller, and in an alloy it also counts how the atoms share the space.", "Our own script averages the atoms' charges, and gives any maximum of the density on a bond between two like atoms of a non-metal or metalloid to those atoms.", "The remaining notes are on the crystal's structure and ground state.", "Where the moments lie on non-metals, the gap in r²SCAN can be far narrower than a hybrid functional's.", "r²SCAN can choose the wrong magnetic order, or give one to a crystal that really has none."], "caution": "The crystal's structure or ground state is in some doubt; see the notes after the results.", "structure": {"cell": {"a": 5.582, "b": 10.894, "c": 12.131, "alpha": 90.26, "beta": 90.02, "gamma": 79.62}, "sites": [["Y", "1a", 0, 0, 0], ["Y", "1a", -0.0027, 1.0003, 0.2879], ["Y", "1a", 0.0532, 0.3313, 0.6508], ["Y", "1a", 0.1106, 0.6576, 0.9954], ["Y", "1a", 0.1084, 0.6595, 0.2857], ["Y", "1a", 0.1922, 0.0091, 0.6437], ["Y", "1a", 0.4263, 0.1563, 0.1447], ["Y", "1a", 0.5072, 0.504, 0.7906], ["Y", "1a", 0.4919, 0.5045, 0.5011], ["Y", "1a", 0.5516, 0.8293, 0.1422], ["Y", "1a", 0.6173, 0.161, 0.7875], ["Y", "1a", 0.6151, 0.162, 0.5011], ["Y", "1a", 0.6868, 0.505, 0.1425], ["Y", "1a", 0.9091, 0.6593, 0.6434], ["Ge", "1a", 0.0529, 0.3325, 0.3679], ["Ge", "1a", 0.0631, 0.33, 0.9236], ["Ge", "1a", 0.5502, 0.8318, 0.4204], ["Ge", "1a", 0.554, 0.8324, 0.8643], ["O", "1a", 0.1209, 0.1947, 0.0047], ["O", "1a", 0.1247, 0.195, 0.2885], ["O", "1a", 0.1245, 0.6238, 0.805], ["O", "1a", 0.2444, 0.9916, 0.1444], ["O", "1a", 0.2427, 0.5019, 0.6518], ["O", "1a", 0.3019, 0.3318, 0.8269], ["O", "1a", 0.2886, 0.3386, 0.4663], ["O", "1a", 0.3157, 0.8278, 0.961], ["O", "1a", 0.3103, 0.8278, 0.3248], ["O", "1a", 0.3559, 0.6643, 0.1423], ["O", "1a", 0.3676, 0.174, 0.6441], ["O", "1a", 0.4745, 0.5206, 0.3144], ["O", "1a", 0.4892, 0.9695, 0.7859], ["O", "1a", 0.487, 0.9682, 0.501], ["O", "1a", 0.6157, 0.7001, 0.78], ["O", "1a", 0.6157, 0.696, 0.5001], ["O", "1a", 0.6433, 0.1473, 0.3139], ["O", "1a", 0.6393, 0.141, 0.9742], ["O", "1a", 0.7406, 0.4888, 0.6432], ["O", "1a", 0.7483, 0.9937, 0.1438], ["O", "1a", 0.7979, 0.8314, 0.9593], ["O", "1a", 0.791, 0.8327, 0.3244], ["O", "1a", 0.8218, 0.3288, 0.8269], ["O", "1a", 0.8083, 0.3301, 0.4608], ["O", "1a", 0.8639, 0.1656, 0.6436], ["O", "1a", 0.8632, 0.6701, 0.1407], ["O", "1a", 0.9929, 0.4634, 0.0064], ["O", "1a", 1.1033, 0.8189, 0.6452], ["O", "1a", 0.9901, 0.464, 0.2821], ["F", "1a", 0.1191, 0.6289, 0.4698], ["F", "1a", 0.4876, 0.5319, 0.9705], ["F", "1a", 0.5333, 0.337, 0.1339], ["F", "1a", 0.9781, 0.0201, 0.4736], ["F", "1a", 0.9855, 0.0272, 0.8162]], "relaxed_in": "r²SCAN", "starting_structure": "a calculated one from the Materials Project"}, "values": {"mean_charges_e": {"Y": 2.28, "Ge": 2.44, "O": -1.29, "F": -0.83}, "charges_of_unlike_sites_e": {"Y1": 2.28, "Y2": 2.27, "Y3": 2.26, "Y4": 2.28, "Y5": 2.27, "Y6": 2.3, "Y7": 2.3, "Y8": 2.28, "Y9": 2.28, "Y10": 2.26, "Y11": 2.27, "Y12": 2.27, "Y13": 2.31, "Y14": 2.29, "O1": -1.33, "O2": -1.33, "O3": -0.97, "O4": -1.44, "O5": -1.24, "O6": -1.39, "O7": -1.38, "O8": -1.4, "O9": -1.4, "O10": -1.4, "O11": -1.43, "O12": -0.87, "O13": -1.36, "O14": -1.36, "O15": -1.36, "O16": -1.36, "O17": -0.88, "O18": -0.87, "O19": -1.43, "O20": -1.39, "O21": -1.4, "O22": -1.4, "O23": -1.39, "O24": -1.38, "O25": -1.42, "O26": -1.43, "O27": -1.37, "O28": -0.83, "O29": -1.33}, "mean_basin_volumes_Å3": {"Y": 12.4, "Ge": 8.3, "O": 15.4, "F": 14.6}}, "ground_state": {"method": "r²SCAN", "program": "our DFT code", "energy_above_hull_meV_per_atom": 108, "magnetic_order": "ferromagnetic", "kind_of_order_is_decided_in_this_method": false}, "notes_on_the_results": {"notes": ["The remaining notes are on the crystal's structure and ground state.", "The crystal's relaxation moved far from the starting structure.", "Started from a learned potential's guess instead, DFT relaxes the crystal into another form, with space group P1 and 13.96 Å³ per atom, which is 32 meV per atom lower, and which the energy above the hull doesn't count.", "The magnetic order is undecided, since the lowest states are too close to rank with confidence."]}, "run_times": {"this_property": ["Our DFT code, r²SCAN single point with Bader charges (52 atoms, 64 k-points, spin-polarised): 11 min on 16 vCPUs (Intel Xeon)."]}}